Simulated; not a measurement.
{"formula": "Pr2Mn2O3Se2", "space_group": "I4/mmm", "property": "magnetic ordering temperature, exchange couplings and magnons", "method": {"name": "r²SCAN fit to collinear orders' energies, with a classical Monte Carlo", "program": "Our DFT code and UppASD 6.0.2", "known_error": "On insulators in our tests, it came within a quarter of the measured ordering temperature for 8 of 17, and was mostly too high."}, "notes": ["These values belong to the calculated collinear order, which may well not be the real one, and another order would have others.", "The couplings are from the energies of collinear orders, with the relaxed crystal held. 12 runs were made, in cells of up to 18 atoms. The k-meshes have 32 to 64 points.", "The Curie–Weiss temperature is much rougher than an ordering temperature, and can have the wrong sign where couplings compete.", "A coupling's neighbours are the number of such pairs that an atom of its first site has, on average.", "With the same couplings, quantum spins S would have mean-field and Curie–Weiss temperatures (S + 1)/S times as large as these classical ones.", "For Cr, Mn, Fe and Ni, r²SCAN's couplings are about 1.2 to 2.2 times too strong (judging by Alaei et al., arXiv:2504.15764). Classical spins order too low, which partly hides that in the temperature.", "The remaining notes are on the crystal's structure and ground state.", "Pr is calculated as trivalent, with its 4f electrons held in the core, so their moment and levels are left out. Its PAW file is pslibrary's, regenerated with an added f projector that was set by agreement with VASP.", "Pr's filled 4f level can really lie above the anions' bands, and narrow the gap greatly.", "r²SCAN can choose the wrong magnetic order, or give one to a crystal that really has none."], "caution": "Some of these results are doubtful; see the notes after them.", "values": {"neel_temperature_without_4f_moments_K": 170, "mean_field_temperature_without_4f_moments_K": 558, "curie_weiss_temperature_without_4f_moments_K": -954, "model_keeps_the_order": true, "magnon_bandwidth_meV": 56, "fastest_magnon_speed_km_per_s": 16, "mean_spins_with_what_they_induce_μB": {"Mn": 5.0}, "chief_couplings": [{"pair": "Mn–Mn", "distance_Å": 2.89, "neighbours": 4, "spins": "opposed", "J_meV": -48.9}, {"pair": "Mn–Mn", "distance_Å": 4.09, "neighbours": 4, "spins": "parallel", "J_meV": -11.7}, {"pair": "Mn–Mn", "distance_Å": 5.78, "neighbours": 4, "spins": "parallel", "J_meV": -1.1}]}, "structure": {"cell": {"a": 4.085, "c": 19.135}, "sites": [["Pr", "4e", 0, 0, 0.1874], ["Mn", "4c", 0, 0.5, 0], ["O", "2a", 0, 0, 0], ["O", "4d", 0, 0.5, 0.25], ["Se", "4e", 0, 0, 0.4001]], "relaxed_in": "r²SCAN", "starting_structure": "a calculated one from the Materials Project"}, "ground_state": {"method": "r²SCAN", "program": "our DFT code", "energy_above_hull_meV_per_atom": 0, "magnetic_order_without_4f_moments": "antiferromagnetic"}, "repeats": [{"of": "a fit to the energies of spin orders", "report": ["Exchange couplings from the energies of collinear orders, by VASP with r²SCAN, with the relaxed crystal held. 12 runs were made, in cells of up to 18 atoms. The k-meshes have 24 to 49 points.", "They are fitted to E = −Σ J e·e over pairs of unit vectors, so a positive J favours parallel spins. There are 5 couplings, out to 9.6 Å, which take in those of longer bonds. Of those, 1 is too small to tell from none, and taken as none. The fit has no separate term for one bond within that reach. The fit misses the energies by 0.57 meV per spin, over a range of 200. The spins are Mn 5.0 μB, by the orders' net moments. The 4f spins of Pr are left out, since those electrons are held in the core. So these results are for the other spins alone. In the real crystal the 4f spins couple to those, which can change the order, its temperature and its magnons, most where the other spins' own couplings are weak.", "The chief couplings in meV, each with the first atom's number of such neighbours and how their spins lie: Mn–Mn −48.7 (4 at 2.89 Å, opposed), −11.8 (4 at 4.09 Å, parallel), −1.0 (4 at 5.78 Å, parallel).", "All of one atom's couplings add up to: Mn +144 meV. In such a sum each counts as positive where it favours this order. In the model, parallel spins lie 195 meV per spin above this order, with the structure held. A ground state's lead needn't agree, since there parallel spins relax a structure of their own.", "In the model this order is stable against every small turn, so no spiral, canting or other order lies lower.", "In a classical Monte Carlo (UppASD) it orders at 168 K, against 556 K in mean field. In one direction its order has next to no stiffness, since its layers are hardly coupled or since couplings cancel, and a lone layer of such spins never quite orders. So the Monte Carlo's figure is only an estimate: the temperature at which the order spreads across the finite sample that was simulated, or across one of its layers. The real temperature would depend on the anisotropy, which is left out. The Curie–Weiss temperature is −952 K.", "Magnons, by UppASD's linear spin-wave theory without anisotropy: their band is 56 meV wide, and long waves travel at 16 km/s in the fastest direction. Their speed in the slowest couldn't be settled.", "The f projector that our DFT code uses for Pr was set by agreement with VASP, so the two codes aren't wholly independent here."], "run_times": {"this_calculation": ["UppASD, classical Heisenberg Monte Carlo temperature scan with the model's ground state and spin waves (2 spins and 12 couplings per cell, supercells of some thousands of spins): 35 s on 16 vCPUs (AMD EPYC)."]}}], "notes_on_the_results": {"notes": ["They are fitted to E = −Σ J e·e over pairs of unit vectors, so a positive J favours parallel spins. There are 5 couplings, out to 9.6 Å, which take in those of longer bonds. Of the couplings, 1 is too small to tell from none, and taken as none. The fit has no separate term for one bond within that reach. The fit misses the energies by 0.58 meV per spin, where those energies span 200 meV per spin. The 4f spins of Pr are left out, since those electrons are held in the core. So these results are for the other spins alone. In the real crystal the 4f spins couple to those, which can change the order, its temperature and its magnons, most where the other spins' own couplings are weak.", "All of one atom's couplings add up to: Mn +144 meV. In such a sum each counts as positive where it favours this order. In the model, parallel spins lie 196 meV per spin above this order, with the structure held.", "In the model this order is stable against every small turn, so no spiral, canting or other order lies lower.", "In one direction its order has next to no stiffness, since its layers or chains are hardly coupled or since couplings cancel, and a lone layer or chain of such spins never quite orders. So the Monte Carlo's figure is only an estimate: the temperature at which the order spreads across the finite sample that was simulated, or across one of its layers. Whether and where the real crystal orders would depend on its anisotropy and on quantum fluctuations, which are left out.", "The magnons are from linear spin-wave theory without anisotropy. The long waves' speed in the slowest direction couldn't be settled.", "The remaining notes are on the crystal's structure and ground state.", "Without a U, the gap in r²SCAN of a compound with moments on an open d shell can be several times too narrow."]}, "run_times": {"this_property": ["Our DFT code, r²SCAN single point, 12 runs (spin-polarised): from 12 s (9 atoms, 64 k-points) to 47 s (18 atoms, 36 k-points) on 4 vCPUs (AMD EPYC), summing to 5.0 min.", "UppASD, classical Heisenberg Monte Carlo temperature scan with the model's ground state and spin waves (2 spins and 12 couplings per cell, supercells of some thousands of spins): 20 s on 16 vCPUs (Intel Xeon).", "Together these used 25 vCPU-minutes."]}}